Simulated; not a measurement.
{"series": "dissociative adsorption, as the crystal changes (reaction: H₂O(g) → OH* + H*; face: (001)-2×1; cover of the other sites: none; site: the two atoms of one dimer)", "what_changes": "the crystal", "about": "These values are gathered from the members' own records, and the series may have further members that aren't given here. A pair of members is compared in the methods that have both. The methods disagree on it if two put it in opposite orders, each by more than any stated margin, and it's otherwise too close to tell if one is within that margin. Signs are counted likewise. A percentage is null where the mean size is within the margin. Agreement between methods doesn't show that they're right.", "quantities": [{"quantity": "the barrier from the lowest earlier minimum on the surface to the saddle, in eV", "methods_and_checks": ["Plane-wave PAW DFT on slabs in the DFT code, with no zero-point terms. A learned potential proposed the structures, r²SCAN+rVV10 converged them, and any other method is a single point on those. This sort of step missed our check against measurements. Against 3 measured activation energies of hydrides' and HCl's sticking on Si(001) and Ge(001), with zero-point terms added and the lowest of our mechanisms for each, r²SCAN+rVV10 was off by 0.33 eV on average (98% of their mean size), and too low in each. On the same structures the error was 0.26 eV (77%) in HSE06-D3(BJ), 0.21 eV (62%) in rev-vdW-DF2, 0.19 eV (57%) in RPBE. An apparent activation energy of sticking is only a rough measure of the saddle's energy from the gas. RPBE has no dispersion term, so can put a state that dispersion binds, as it does a large adsorbed molecule, far too high. The methods' agreement is therefore also counted without it."], "members": [{"member": "Ge, at the two atoms of one dimer (bare Ge and bare Ge)", "r²SCAN+rVV10": 0.79, "HSE06-D3(BJ)": 0.94, "rev-vdW-DF2": 0.83, "RPBE": 0.91}, {"member": "Si, at the two atoms of one dimer (bare Si and bare Si)", "r²SCAN+rVV10": 0.36, "HSE06-D3(BJ)": 0.46, "rev-vdW-DF2": 0.35, "RPBE": 0.39}], "agreement": {"margin": 0.03, "all methods but RPBE": {"on_each_member's_sign": {"agree": 2, "disagree": 0}, "on_each_pair's_order": {"agree": 1, "disagree": 0}}, "all methods": {"on_each_member's_sign": {"agree": 2, "disagree": 0}, "on_each_pair's_order": {"agree": 1, "disagree": 0}}, "HSE06-D3(BJ) against r²SCAN+rVV10": {"on_each_member's_sign": {"agree": 2, "disagree": 0}, "on_each_pair's_order": {"agree": 1, "disagree": 0}, "mean_difference": 0.125, "mean_absolute_difference_as_percent_of_the_mean_size": 21.7, "mean_absolute_difference_in_changes_between_members_as_percent_of_their_mean_size": 11.6}, "rev-vdW-DF2 against r²SCAN+rVV10": {"on_each_member's_sign": {"agree": 2, "disagree": 0}, "on_each_pair's_order": {"agree": 1, "disagree": 0}, "mean_difference": 0.015, "mean_absolute_difference_as_percent_of_the_mean_size": 4.3, "mean_absolute_difference_in_changes_between_members_as_percent_of_their_mean_size": 11.6}, "RPBE against r²SCAN+rVV10": {"on_each_member's_sign": {"agree": 2, "disagree": 0}, "on_each_pair's_order": {"agree": 1, "disagree": 0}, "mean_difference": 0.075, "mean_absolute_difference_as_percent_of_the_mean_size": 13.0, "mean_absolute_difference_in_changes_between_members_as_percent_of_their_mean_size": 20.9}}}, {"quantity": "the largest rise on the whole way from the reactants to the products, any desorption included, in eV", "methods_and_checks": ["Plane-wave PAW DFT on slabs in the DFT code, with no zero-point terms. A learned potential proposed the structures, r²SCAN+rVV10 converged them, and any other method is a single point on those. This sort of step missed our check against measurements. Against 3 measured activation energies of hydrides' and HCl's sticking on Si(001) and Ge(001), with zero-point terms added and the lowest of our mechanisms for each, r²SCAN+rVV10 was off by 0.33 eV on average (98% of their mean size), and too low in each. On the same structures the error was 0.26 eV (77%) in HSE06-D3(BJ), 0.21 eV (62%) in rev-vdW-DF2, 0.19 eV (57%) in RPBE. An apparent activation energy of sticking is only a rough measure of the saddle's energy from the gas. RPBE has no dispersion term, so can put a state that dispersion binds, as it does a large adsorbed molecule, far too high. The methods' agreement is therefore also counted without it."], "members": [{"member": "Ge, at the two atoms of one dimer (bare Ge and bare Ge)", "r²SCAN+rVV10": 0.79, "HSE06-D3(BJ)": 0.94, "rev-vdW-DF2": 0.83, "RPBE": 0.91}, {"member": "Si, at the two atoms of one dimer (bare Si and bare Si)", "r²SCAN+rVV10": 0.36, "HSE06-D3(BJ)": 0.46, "rev-vdW-DF2": 0.35, "RPBE": 0.39}], "agreement": {"margin": 0.03, "all methods but RPBE": {"on_each_member's_sign": {"agree": 2, "disagree": 0}, "on_each_pair's_order": {"agree": 1, "disagree": 0}}, "all methods": {"on_each_member's_sign": {"agree": 2, "disagree": 0}, "on_each_pair's_order": {"agree": 1, "disagree": 0}}, "HSE06-D3(BJ) against r²SCAN+rVV10": {"on_each_member's_sign": {"agree": 2, "disagree": 0}, "on_each_pair's_order": {"agree": 1, "disagree": 0}, "mean_difference": 0.125, "mean_absolute_difference_as_percent_of_the_mean_size": 21.7, "mean_absolute_difference_in_changes_between_members_as_percent_of_their_mean_size": 11.6}, "rev-vdW-DF2 against r²SCAN+rVV10": {"on_each_member's_sign": {"agree": 2, "disagree": 0}, "on_each_pair's_order": {"agree": 1, "disagree": 0}, "mean_difference": 0.015, "mean_absolute_difference_as_percent_of_the_mean_size": 4.3, "mean_absolute_difference_in_changes_between_members_as_percent_of_their_mean_size": 11.6}, "RPBE against r²SCAN+rVV10": {"on_each_member's_sign": {"agree": 2, "disagree": 0}, "on_each_pair's_order": {"agree": 1, "disagree": 0}, "mean_difference": 0.075, "mean_absolute_difference_as_percent_of_the_mean_size": 13.0, "mean_absolute_difference_in_changes_between_members_as_percent_of_their_mean_size": 20.9}}}, {"quantity": "the saddle's energy from the gas, in eV", "methods_and_checks": ["Plane-wave PAW DFT on slabs in the DFT code, with no zero-point terms. A learned potential proposed the structures, r²SCAN+rVV10 converged them, and any other method is a single point on those. This sort of step missed our check against measurements. Against 3 measured activation energies of hydrides' and HCl's sticking on Si(001) and Ge(001), with zero-point terms added and the lowest of our mechanisms for each, r²SCAN+rVV10 was off by 0.33 eV on average (98% of their mean size), and too low in each. On the same structures the error was 0.26 eV (77%) in HSE06-D3(BJ), 0.21 eV (62%) in rev-vdW-DF2, 0.19 eV (57%) in RPBE. An apparent activation energy of sticking is only a rough measure of the saddle's energy from the gas. RPBE has no dispersion term, so can put a state that dispersion binds, as it does a large adsorbed molecule, far too high. The methods' agreement is therefore also counted without it."], "members": [{"member": "Ge, at the two atoms of one dimer (bare Ge and bare Ge)", "r²SCAN+rVV10": 0.14, "HSE06-D3(BJ)": 0.37, "rev-vdW-DF2": 0.35, "RPBE": 0.72}, {"member": "Si, at the two atoms of one dimer (bare Si and bare Si)", "r²SCAN+rVV10": -0.58, "HSE06-D3(BJ)": -0.43, "rev-vdW-DF2": -0.44, "RPBE": -0.06}], "agreement": {"margin": 0.03, "all methods but RPBE": {"on_each_member's_sign": {"agree": 2, "disagree": 0}, "on_each_pair's_order": {"agree": 1, "disagree": 0}}, "all methods": {"on_each_member's_sign": {"agree": 2, "disagree": 0}, "on_each_pair's_order": {"agree": 1, "disagree": 0}}, "HSE06-D3(BJ) against r²SCAN+rVV10": {"on_each_member's_sign": {"agree": 2, "disagree": 0}, "on_each_pair's_order": {"agree": 1, "disagree": 0}, "mean_difference": 0.19, "mean_absolute_difference_as_percent_of_the_mean_size": 52.8, "mean_absolute_difference_in_changes_between_members_as_percent_of_their_mean_size": 11.1}, "rev-vdW-DF2 against r²SCAN+rVV10": {"on_each_member's_sign": {"agree": 2, "disagree": 0}, "on_each_pair's_order": {"agree": 1, "disagree": 0}, "mean_difference": 0.175, "mean_absolute_difference_as_percent_of_the_mean_size": 48.6, "mean_absolute_difference_in_changes_between_members_as_percent_of_their_mean_size": 9.7}, "RPBE against r²SCAN+rVV10": {"on_each_member's_sign": {"agree": 2, "disagree": 0}, "on_each_pair's_order": {"agree": 1, "disagree": 0}, "mean_difference": 0.55, "mean_absolute_difference_as_percent_of_the_mean_size": 152.8, "mean_absolute_difference_in_changes_between_members_as_percent_of_their_mean_size": 8.3}}}, {"quantity": "the adsorption energy, in eV", "methods_and_checks": ["Plane-wave PAW DFT on slabs in the DFT code, with no zero-point terms. A learned potential proposed the structures, r²SCAN+rVV10 converged them, and any other method is a single point on those. This sort of step missed our check against measurements. Against 3 measured activation energies of hydrides' and HCl's sticking on Si(001) and Ge(001), with zero-point terms added and the lowest of our mechanisms for each, r²SCAN+rVV10 was off by 0.33 eV on average (98% of their mean size), and too low in each. On the same structures the error was 0.26 eV (77%) in HSE06-D3(BJ), 0.21 eV (62%) in rev-vdW-DF2, 0.19 eV (57%) in RPBE. An apparent activation energy of sticking is only a rough measure of the saddle's energy from the gas. RPBE has no dispersion term, so can put a state that dispersion binds, as it does a large adsorbed molecule, far too high. The methods' agreement is therefore also counted without it."], "members": [{"member": "Ge, at the two atoms of one dimer (bare Ge and bare Ge)", "r²SCAN+rVV10": -0.65, "HSE06-D3(BJ)": -0.57, "rev-vdW-DF2": -0.48, "RPBE": -0.19}, {"member": "Si, at the two atoms of one dimer (bare Si and bare Si)", "r²SCAN+rVV10": -0.94, "HSE06-D3(BJ)": -0.89, "rev-vdW-DF2": -0.79, "RPBE": -0.45}], "agreement": {"margin": 0.03, "all methods but RPBE": {"on_each_member's_sign": {"agree": 2, "disagree": 0}, "on_each_pair's_order": {"agree": 1, "disagree": 0}}, "all methods": {"on_each_member's_sign": {"agree": 2, "disagree": 0}, "on_each_pair's_order": {"agree": 1, "disagree": 0}}, "HSE06-D3(BJ) against r²SCAN+rVV10": {"on_each_member's_sign": {"agree": 2, "disagree": 0}, "on_each_pair's_order": {"agree": 1, "disagree": 0}, "mean_difference": 0.065, "mean_absolute_difference_as_percent_of_the_mean_size": 8.2, "mean_absolute_difference_in_changes_between_members_as_percent_of_their_mean_size": 10.3}, "rev-vdW-DF2 against r²SCAN+rVV10": {"on_each_member's_sign": {"agree": 2, "disagree": 0}, "on_each_pair's_order": {"agree": 1, "disagree": 0}, "mean_difference": 0.16, "mean_absolute_difference_as_percent_of_the_mean_size": 20.1, "mean_absolute_difference_in_changes_between_members_as_percent_of_their_mean_size": 6.9}, "RPBE against r²SCAN+rVV10": {"on_each_member's_sign": {"agree": 2, "disagree": 0}, "on_each_pair's_order": {"agree": 1, "disagree": 0}, "mean_difference": 0.475, "mean_absolute_difference_as_percent_of_the_mean_size": 59.7, "mean_absolute_difference_in_changes_between_members_as_percent_of_their_mean_size": 10.3}}}, {"quantity": "the reaction energy, in eV", "methods_and_checks": ["Plane-wave PAW DFT on slabs in the DFT code, with no zero-point terms. A learned potential proposed the structures, r²SCAN+rVV10 converged them, and any other method is a single point on those. This sort of step missed our check against measurements. Against 3 measured activation energies of hydrides' and HCl's sticking on Si(001) and Ge(001), with zero-point terms added and the lowest of our mechanisms for each, r²SCAN+rVV10 was off by 0.33 eV on average (98% of their mean size), and too low in each. On the same structures the error was 0.26 eV (77%) in HSE06-D3(BJ), 0.21 eV (62%) in rev-vdW-DF2, 0.19 eV (57%) in RPBE. An apparent activation energy of sticking is only a rough measure of the saddle's energy from the gas. RPBE has no dispersion term, so can put a state that dispersion binds, as it does a large adsorbed molecule, far too high. The methods' agreement is therefore also counted without it."], "members": [{"member": "Ge, at the two atoms of one dimer (bare Ge and bare Ge)", "r²SCAN+rVV10": -1.27, "HSE06-D3(BJ)": -1.1, "rev-vdW-DF2": -0.89, "RPBE": -0.62}, {"member": "Si, at the two atoms of one dimer (bare Si and bare Si)", "r²SCAN+rVV10": -2.71, "HSE06-D3(BJ)": -2.52, "rev-vdW-DF2": -2.41, "RPBE": -2.07}], "agreement": {"margin": 0.03, "all methods but RPBE": {"on_each_member's_sign": {"agree": 2, "disagree": 0}, "on_each_pair's_order": {"agree": 1, "disagree": 0}}, "all methods": {"on_each_member's_sign": {"agree": 2, "disagree": 0}, "on_each_pair's_order": {"agree": 1, "disagree": 0}}, "HSE06-D3(BJ) against r²SCAN+rVV10": {"on_each_member's_sign": {"agree": 2, "disagree": 0}, "on_each_pair's_order": {"agree": 1, "disagree": 0}, "mean_difference": 0.18, "mean_absolute_difference_as_percent_of_the_mean_size": 9.0, "mean_absolute_difference_in_changes_between_members_as_percent_of_their_mean_size": 1.4}, "rev-vdW-DF2 against r²SCAN+rVV10": {"on_each_member's_sign": {"agree": 2, "disagree": 0}, "on_each_pair's_order": {"agree": 1, "disagree": 0}, "mean_difference": 0.34, "mean_absolute_difference_as_percent_of_the_mean_size": 17.1, "mean_absolute_difference_in_changes_between_members_as_percent_of_their_mean_size": 5.6}, "RPBE against r²SCAN+rVV10": {"on_each_member's_sign": {"agree": 2, "disagree": 0}, "on_each_pair's_order": {"agree": 1, "disagree": 0}, "mean_difference": 0.645, "mean_absolute_difference_as_percent_of_the_mean_size": 32.4, "mean_absolute_difference_in_changes_between_members_as_percent_of_their_mean_size": 0.7}}}]}